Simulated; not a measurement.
{"formula": "Cs3Na2LaF9", "space_group": "P-3m1", "property": "electric field gradients and quadrupole couplings", "method": {"name": "r²SCAN", "program": "dft", "known_error": "In our tests on 74 crystals, none a known magnet or with a U, 83 quadrupole couplings lay typically 10% from the measured ones, but small ones can be far off, and in four salts with nearly degenerate d orbitals Fe's Mössbauer splittings were mostly 1.6 to 3 times too large."}, "notes": ["The gradients are for atoms at rest. Vzz is the tensor's principal value of largest size. A coupling is the size of eQVzz/h, for the isotope's tabulated quadrupole moment Q (Stone, IAEA, INDC(NDS)-0833, 2021). A site's number counts its element's sites in the structure's order.", "The remaining notes are on the crystal's structure and ground state.", "r²SCAN can give a metal moments that are too large, or that the real one lacks, and can choose the wrong order."], "caution": "Some of these results are doubtful; see the notes after them.", "structure": {"cell": {"a": 6.43, "c": 8.1}, "sites": [["Cs", "1a", 0, 0, 0], ["Cs", "2d", "1/3", "2/3", 0.3084], ["Na", "2d", "1/3", "2/3", 0.8271], ["La", "1b", 0, 0, 0.5], ["F", "3e", 0.5, 0, 0], ["F", "6i", 0.1665, 0.8335, 0.6707]], "relaxed_in": "r²SCAN", "starting_structure": "a calculated one from the Alexandria database"}, "values": {"sites": {"Cs1": {"Vzz_1e21_V_per_m2": 3.03, "asymmetry": 0.68, "isotope": "133Cs", "quadrupole_coupling_size_MHz": 0.251, "highest_NQR_line_MHz": 0.051}, "Cs2": {"Vzz_1e21_V_per_m2": 1.35, "asymmetry": 0.45, "isotope": "133Cs", "quadrupole_coupling_size_MHz": 0.112, "highest_NQR_line_MHz": 0.024}, "Na": {"Vzz_1e21_V_per_m2": -0.14, "asymmetry": 0.64, "Vzz_axis": "at 45° to its shortest bond (to F)", "isotope": "23Na", "quadrupole_coupling_size_MHz": 0.35, "highest_NQR_line_MHz": 0.187}, "La": {"Vzz_1e21_V_per_m2": -6.18, "asymmetry": 0.33, "isotope": "139La", "quadrupole_coupling_size_MHz": 30.8, "highest_NQR_line_MHz": 6.52}, "F1": {"Vzz_1e21_V_per_m2": 15.7, "asymmetry": 0.02}, "F2": {"Vzz_1e21_V_per_m2": -0.42, "asymmetry": 0.81}}}, "ground_state": {"method": "r²SCAN", "program": "dft", "energy_above_hull_meV_per_atom": 55, "magnetic_order": "ferromagnetic", "kind_of_order_is_decided_in_this_method": false}, "notes_on_the_results": {"notes": ["At Cs1, Cs2, La, F1 and F2, a coarser mesh of k-points may change the gradient by up to a quarter, or by 0.04 × 10²¹ V/m² where it is small.", "The gradients are those of the magnetic state, whose order, uneven filling of the orbitals or slight distortion can give a site a gradient or an asymmetry that the structure's symmetry forbids. Where it makes a site's atoms differ, the largest is given. Vzz runs from −0.139 to −0.132 at Na, from +15.1 to +15.7 at F1 and from −0.42 to −0.29 at F2. An NQR line leaves out the hyperfine field of that order, which would split it.", "Where the asymmetry is near 1, Vzz's sign and axis say little.", "The remaining notes are on the crystal's structure and ground state.", "The magnetic order is undecided, since the lowest states are too close to rank with confidence.", "A distortion to a lower symmetry strains the crystal by up to 1.3% and shifts atoms by up to 0.03 Å, which is averaged out in the structure that is given.", "The ground state's Fermi level lies about 0.2 eV below a gap of about 7.3 eV, with 1 hole between them for every 15 atoms. The crystal's carriers and moments are those of holes in its anions' p bands. A functional without exact exchange spreads such holes too far, and so can a hybrid on the same symmetric structure. A real crystal would probably trap them, on single anions or in bonds between two, and not be a magnetic metal."]}, "run_times": {"this_property": ["r²SCAN single point with electric field gradients, 2 runs (30 atoms, spin-polarised): 5.4 min (108 k-points) and 16 min (192 k-points) on 16 vCPUs (Intel Xeon)."]}}